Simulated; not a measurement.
{"formula": "Rb6Mn3Br14", "space_group": "P3", "property": "electric field gradients and quadrupole couplings", "method": {"name": "r²SCAN+U+rVV10 (U = 1.7 eV on Mn)", "program": "dft", "known_error": "In our tests on 74 crystals, none a known magnet or with a U, 83 quadrupole couplings lay typically 10% from the measured ones, but small ones can be far off, and in four salts with nearly degenerate d orbitals Fe's Mössbauer splittings were mostly 1.6 to 3 times too large."}, "notes": ["The gradients are for atoms at rest. Vzz is the tensor's principal value of largest size. A coupling is the size of eQVzz/h, for the isotope's tabulated quadrupole moment Q (Stone, IAEA, INDC(NDS)-0833, 2021). A site's number counts its element's sites in the structure's order.", "The gradients are those of the magnetic state, whose order, uneven filling of the orbitals or slight distortion can give a site a gradient or an asymmetry that the structure's symmetry forbids. Where it makes a site's atoms differ, the largest is given. An NQR line leaves out the hyperfine field of that order, which would split it.", "The remaining notes are on the crystal's structure and ground state.", "r²SCAN+U+rVV10 can choose the wrong magnetic order, or give one to a crystal that really has none."], "caution": "The crystal's structure or ground state is in some doubt; see the notes after the results.", "values": {"sites": {"Rb1": {"Vzz_1e21_V_per_m2": 3.21, "asymmetry": 0.61, "isotope": "87Rb", "quadrupole_coupling_size_MHz": 10.4, "highest_NQR_line_MHz": 5.5}, "Rb2": {"Vzz_1e21_V_per_m2": 3.36, "asymmetry": 0.42, "isotope": "87Rb", "quadrupole_coupling_size_MHz": 10.8, "highest_NQR_line_MHz": 5.57}, "Mn1": {"Vzz_1e21_V_per_m2": -0.34, "asymmetry": 0.0, "isotope": "55Mn", "quadrupole_coupling_size_MHz": 2.7, "highest_NQR_line_MHz": 0.81}, "Mn2": {"Vzz_1e21_V_per_m2": 0.13, "asymmetry": 0.0, "isotope": "55Mn", "quadrupole_coupling_size_MHz": 1.0, "highest_NQR_line_MHz": 0.301}, "Mn3": {"Vzz_1e21_V_per_m2": 0.1, "asymmetry": 0.0, "isotope": "55Mn", "quadrupole_coupling_size_MHz": 0.795, "highest_NQR_line_MHz": 0.239}, "Br1": {"Vzz_1e21_V_per_m2": 14.1, "asymmetry": 0.0, "Vzz_axis": "along c (towards a neighbouring Mn)", "isotope": "79Br", "quadrupole_coupling_size_MHz": 106, "highest_NQR_line_MHz": 52.8}, "Br2": {"Vzz_1e21_V_per_m2": 13.7, "asymmetry": 0.0, "Vzz_axis": "along c (towards a neighbouring Mn)", "isotope": "79Br", "quadrupole_coupling_size_MHz": 102, "highest_NQR_line_MHz": 50.9}, "Br3": {"Vzz_1e21_V_per_m2": 13.7, "asymmetry": 0.39, "Vzz_axis": "towards a neighbouring Mn", "isotope": "79Br", "quadrupole_coupling_size_MHz": 103, "highest_NQR_line_MHz": 52.5}, "Br4": {"Vzz_1e21_V_per_m2": 13.9, "asymmetry": 0.13, "Vzz_axis": "towards a neighbouring Mn", "isotope": "79Br", "quadrupole_coupling_size_MHz": 104, "highest_NQR_line_MHz": 52.0}, "Br5": {"Vzz_1e21_V_per_m2": 43.4, "asymmetry": 0.05, "Vzz_axis": "towards a neighbouring Mn", "isotope": "79Br", "quadrupole_coupling_size_MHz": 324, "highest_NQR_line_MHz": 162}, "Br6": {"Vzz_1e21_V_per_m2": 43.5, "asymmetry": 0.07, "Vzz_axis": "towards a neighbouring Mn", "isotope": "79Br", "quadrupole_coupling_size_MHz": 325, "highest_NQR_line_MHz": 162}}}, "structure": {"cell": {"a": 11.912, "c": 6.764}, "sites": [["Rb", "3d", 0.0439, 0.4749, 0], ["Rb", "3d", 0.2878, 0.1992, 0.4997], ["Mn", "1a", 0, 0, 0.0722], ["Mn", "1b", "1/3", "2/3", 0.5767], ["Mn", "1c", "2/3", "1/3", 0.7412], ["Br", "1a", 0, 0, 0.7045], ["Br", "1b", "1/3", "2/3", 0.208], ["Br", "3d", 0.0686, 0.2237, 0.1975], ["Br", "3d", 0.1886, 0.7482, 0.7003], ["Br", "3d", 0.4691, 0.2593, 0.9535], ["Br", "3d", 0.5393, 0.1363, 0.5309]], "relaxed_in": "r²SCAN+U+rVV10 (U = 1.7 eV on Mn)", "starting_structure": "a calculated one from the Alexandria database"}, "ground_state": {"method": "r²SCAN+U+rVV10", "program": "dft", "energy_above_hull_meV_per_atom": 59, "magnetic_order": "ferromagnetic", "kind_of_order_is_decided_in_this_method": false}, "notes_on_the_results": {"notes": ["By Löwdin's projections, Br1's p orbital along the axis of Vzz holds 1.82 electrons, and the two across it 1.94 each on average; Br5's p orbital along the axis of Vzz holds 1.59 electrons, and the two across it 1.95 each on average; Br6's p orbital along the axis of Vzz holds 1.59 electrons, and the two across it 1.95 each on average. These counts move charge from anions to cations, so they compare only between sites with like neighbours, and to about 0.03 electron. In our tests such counts followed large changes of a gradient, but not always those of about 10%.", "At Rb1, Rb2, Mn1, Mn2 and Mn3, a coarser mesh of k-points may change the gradient by up to a quarter, or by 0.04 × 10²¹ V/m² where it is small.", "The remaining notes are on the crystal's structure and ground state.", "The magnetic order is undecided, since the lowest states are too close to rank with confidence.", "The Mn ions lie on a symmetry axis and, by a rough count from the net moment, may have their d level partly filled. Uniform strains that split it led to no clearly lower state, but no run started from a Jahn–Teller distortion that alternates from ion to ion. So r²SCAN+U+rVV10 could have missed a gap that needs such a distortion, or an order of the orbitals or charges.", "The electrons with a U may settle in several states, and this is the lowest that a search found in this cell.", "The ground state's Fermi level lies about 0.1 eV below a gap of about 2.3 eV, with 2 holes between them for every 23 atoms.", "The crystal comes out as a metal with its U, which suits insulators: a U favours moments, and an order of charges or orbitals that would open a gap can be missed."]}, "run_times": {"this_property": ["r²SCAN+U+rVV10 single point with electric field gradients, 2 runs (23 atoms, spin-polarised): 3.8 min (144 k-points) and 7.7 min (252 k-points) on 16 vCPUs (Intel Xeon).", "r²SCAN+U+rVV10 single point (23 atoms, 144 k-points, spin-polarised): 6.1 min on 16 vCPUs (Intel Xeon).", "Together these used 4.7 vCPU-hours."]}}